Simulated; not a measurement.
{"formula": "Ba2ThPuS6", "space_group": "P2_1/c", "property": "band gap", "method": {"name": "HSE06, without phonons or spin–orbit coupling", "program": "dft", "known_error": "We have no test on such magnets, and in our tests on four magnetic dioxides of actinides HSE06 missed the measured gap by 0.3 eV on average."}, "notes": ["The least direct gap is taken within one spin.", "HSE06's band edges were sought on its k-mesh, at points where the ground state's bands lie at or near their edges, and where its own levels pointed to a narrower gap. So a place that symmetry doesn't fix is usually taken from those bands, and is only rough.", "Spin–orbit coupling, which is left out, splits a partly filled f shell, and may change this gap markedly.", "Coordinates of k are in the reciprocal axes of the conventional cell.", "The remaining notes are on the crystal's structure and ground state.", "A partly filled 5f shell has several states in r²SCAN, and a calculation can end in one that is up to 0.1 eV per atom above the lowest, with another gap and another ranking of the magnetic orders.", "r²SCAN puts the filled 5f levels of plutonium too high and the empty ones too low, so the real gap may be much wider than r²SCAN's.", "r²SCAN+rVV10 can choose the wrong magnetic order, or give one to a crystal that really has none."], "caution": "The crystal's structure or ground state is in some doubt; see the notes after the results.", "structure": {"cell": {"a": 7.207, "b": 7.599, "c": 12.652, "beta": 124.46}, "sites": [["Ba", "4e", 0.2702, 0.0658, 0.7508], ["Th", "2a", 0, 0, 0], ["Pu", "2d", 0.5, 0, 0.5], ["S", "4e", 0.1597, 0.0295, 0.2543], ["S", "4e", 0.2539, 0.6979, 0.0513], ["S", "4e", 0.3562, 0.203, 0.0476]], "relaxed_in": "r²SCAN+rVV10", "starting_structure": "a calculated one from the Alexandria database"}, "values": {"band_gap_eV": 1.96, "gap_type": "indirect", "valence_top_at": "near k = (0, 0.33, 0)", "conduction_bottom_at": "zone-boundary point k = (0.5, 0, 0)", "least_direct_gap_eV": 2.01, "least_direct_gap_at": "zone-boundary point k = (0.5, 0, 0)", "band_gap_with_spin_orbit_eV": null}, "ground_state": {"method": "r²SCAN+rVV10", "program": "dft", "energy_above_hull_meV_per_atom": 34, "band_gap_eV": 0.85, "band_gap_with_spin_orbit_eV": 0.77, "magnetic_order": "ferromagnetic", "kind_of_order_is_decided_in_this_method": false}, "notes_on_the_results": {"notes": ["Both edges belong to the majority spin.", "HSE06 with spin–orbit coupling isn't set up here for magnets. The change that the coupling makes in r²SCAN+rVV10 would leave a gap of 1.89 eV, but what it does to this partly filled shell there needn't hold in HSE06.", "The remaining notes are on the crystal's structure and ground state.", "The ground state's moments on plutonium are the spins alone, without the orbital moments that spin–orbit coupling brings. The real moments on plutonium, and their order, may be quite different, or they may vanish.", "The magnetic order is undecided, since the lowest states are too close to rank with confidence. The spins lie 7.2 Å or more apart and hardly couple, so they would be paramagnetic at all but the lowest temperatures.", "The gap depends on the order: in r²SCAN+rVV10 and on the same k-points, another state, with opposed spins and no net moment, has a gap that is 0.06 eV wider.", "A run with spin–orbit coupling can settle in several states, so it was started both afresh and from the saved density of a run without the coupling. The two ended 1 meV per Pu atom apart, which is too close to rank. The values with the coupling are those of the start from the density, and the fresh start had a gap of 0.95 eV. These starts can't rule out a still lower state. Each run that read the density was on the DFT code, and its time includes a repeat of the run that saved it."]}, "run_times": {"this_property": ["HSE06 single point with band energies, 2 runs (20 atoms, 18 k-points, bands at 6 k-points, spin-polarised): 14 to 15 min each on 32 vCPUs (Intel Xeon).", "PBEsol+U single point, 2 runs (20 atoms, 4 k-points, spin-polarised): 22 s to 4.9 min each on 4 vCPUs (Intel Xeon).", "PBEsol+U search for the lowest filling of the orbitals (20 atoms, 4 k-points, spin-polarised, light settings): 3.0 min on 4 vCPUs (Intel Xeon).", "Together these used 16 vCPU-hours."]}}